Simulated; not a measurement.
{"series": "Ions by the loss of L from BMe2L (L neutral), in the gas", "what_changes": "the ligand L", "about": "These values are gathered from the members' own records, and the series may have further members that aren't given here. A pair of members is compared in the methods that have both. The methods disagree on it if two put it in opposite orders, each by more than any stated margin, and it's otherwise too close to tell if one is within that margin. Signs are counted likewise. A percentage is null where the mean size is within the margin. Agreement between methods doesn't show that they're right.", "quantities": [{"quantity": "the threshold at 0 K of dissociative ionisation, in eV", "methods_and_checks": ["A threshold is the least energy that an electron has to bring for the parts at rest, with no barrier or resonance calculated, and a negative one means that the step gives out energy. Single points in PySCF, in a triple-zeta basis with diffuse functions (quadruple zeta for CCSD(T)), on ωB97X-D3(BJ) structures, with a shared spin–orbit shift and, unless the value is vertical, zero-point energy. A member may never have been made. Each ion has the lowest form that any start reached. Other isomers weren't searched for, and may lie lower. The check that follows covers only the members that are marked as within it. On 16 measured thresholds of dissociative ionisation (of halomethanes, three hydrides and three carbonyls), ωB97M-V is off by a mean of 0.25 eV (2.1%), which passes the limit of 3% that was set beforehand, as do its trends."], "members": [{"member": "e⁻ + BMe2(PH3) → BMe2⁺ + PH3 + 2 e⁻ (L = PH3, phosphine)", "ωB97M-V": 6.73, "PBE0-D3(BJ)": 7.14, "r²SCAN-D4": 7.12, "B2GP-PLYP-D3(BJ)": 6.89, "CCSD(T)": 6.95}, {"member": "e⁻ + BMe2(AsH3) → BMe2⁺ + AsH3 + 2 e⁻ (L = AsH3, arsine)", "ωB97M-V": 6.29, "PBE0-D3(BJ)": 6.7, "r²SCAN-D4": 6.66, "B2GP-PLYP-D3(BJ)": 6.46, "CCSD(T)": 6.53}, {"member": "e⁻ + BMe2(NH3) → BMe2⁺ + NH3 + 2 e⁻ (L = NH3, ammine)", "ωB97M-V": 6.65, "PBE0-D3(BJ)": 6.97, "r²SCAN-D4": 6.96, "B2GP-PLYP-D3(BJ)": 6.76, "CCSD(T)": 6.89}, {"member": "e⁻ + BMe2(NMe3) → BMe2⁺ + NMe3 + 2 e⁻ (L = NMe3, trimethylamine)", "ωB97M-V": 6.87, "PBE0-D3(BJ)": 7.12, "r²SCAN-D4": 7.14, "B2GP-PLYP-D3(BJ)": 6.99, "CCSD(T)": 7.2}, {"member": "e⁻ + BMe2(OH2) → BMe2⁺ + H2O + 2 e⁻ (L = OH2, aqua)", "ωB97M-V": 6.06, "PBE0-D3(BJ)": 6.3, "r²SCAN-D4": 6.34, "B2GP-PLYP-D3(BJ)": 6.14, "CCSD(T)": 6.25}], "agreement": {"margin": 0.05, "all methods": {"on_each_member's_sign": {"agree": 5, "disagree": 0}, "on_each_pair's_order": {"agree": 9, "disagree": 0, "too_close_to_tell": 1}}, "PBE0-D3(BJ) against ωB97M-V": {"on_each_member's_sign": {"agree": 5, "disagree": 0}, "on_each_pair's_order": {"agree": 9, "disagree": 0, "too_close_to_tell": 1}, "mean_difference": 0.326, "mean_absolute_difference_as_percent_of_the_mean_size": 5.0, "mean_absolute_difference_in_changes_between_members_as_percent_of_their_mean_size": 24.3}, "r²SCAN-D4 against ωB97M-V": {"on_each_member's_sign": {"agree": 5, "disagree": 0}, "on_each_pair's_order": {"agree": 9, "disagree": 0, "too_close_to_tell": 1}, "mean_difference": 0.324, "mean_absolute_difference_as_percent_of_the_mean_size": 5.0, "mean_absolute_difference_in_changes_between_members_as_percent_of_their_mean_size": 16.0}, "B2GP-PLYP-D3(BJ) against ωB97M-V": {"on_each_member's_sign": {"agree": 5, "disagree": 0}, "on_each_pair's_order": {"agree": 10, "disagree": 0}, "mean_difference": 0.128, "mean_absolute_difference_as_percent_of_the_mean_size": 2.0, "mean_absolute_difference_in_changes_between_members_as_percent_of_their_mean_size": 11.2}, "CCSD(T) against ωB97M-V": {"on_each_member's_sign": {"agree": 5, "disagree": 0}, "on_each_pair's_order": {"agree": 10, "disagree": 0}, "mean_difference": 0.244, "mean_absolute_difference_as_percent_of_the_mean_size": 3.7, "mean_absolute_difference_in_changes_between_members_as_percent_of_their_mean_size": 14.6}}}, {"quantity": "the threshold at 0 K of dissociative attachment, with the electron on what remains, in eV", "methods_and_checks": ["A threshold is the least energy that an electron has to bring for the parts at rest, with no barrier or resonance calculated, and a negative one means that the step gives out energy. Single points in PySCF, in a triple-zeta basis with diffuse functions (quadruple zeta for CCSD(T)), on ωB97X-D3(BJ) structures, with a shared spin–orbit shift and, unless the value is vertical, zero-point energy. A member may never have been made. Each ion has the lowest form that any start reached. Other isomers weren't searched for, and may lie lower. Thresholds of attachment aren't checked against measurements."], "members": [{"member": "e⁻ + BMe2(PH3) → BMe2⁻ + PH3 (L = PH3, phosphine)", "ωB97M-V": 0.81, "PBE0-D3(BJ)": 1.18, "r²SCAN-D4": 1.16, "B2GP-PLYP-D3(BJ)": 0.94, "CCSD(T)": 0.72}, {"member": "e⁻ + BMe2(AsH3) → BMe2⁻ + AsH3 (L = AsH3, arsine)", "ωB97M-V": 0.37, "PBE0-D3(BJ)": 0.73, "r²SCAN-D4": 0.7, "B2GP-PLYP-D3(BJ)": 0.51, "CCSD(T)": 0.3}, {"member": "e⁻ + BMe2(NH3) → BMe2⁻ + NH3 (L = NH3, ammine)", "ωB97M-V": 0.73, "PBE0-D3(BJ)": 1.01, "r²SCAN-D4": 1.0, "B2GP-PLYP-D3(BJ)": 0.81, "CCSD(T)": 0.66}, {"member": "e⁻ + BMe2(NMe3) → BMe2⁻ + NMe3 (L = NMe3, trimethylamine)", "ωB97M-V": 0.94, "PBE0-D3(BJ)": 1.16, "r²SCAN-D4": 1.18, "B2GP-PLYP-D3(BJ)": 1.04, "CCSD(T)": 0.96}, {"member": "e⁻ + BMe2(OH2) → BMe2⁻ + H2O (L = OH2, aqua)", "ωB97M-V": 0.13, "PBE0-D3(BJ)": 0.34, "r²SCAN-D4": 0.39, "B2GP-PLYP-D3(BJ)": 0.19, "CCSD(T)": 0.02}], "agreement": {"margin": 0.05, "all methods": {"on_each_member's_sign": {"agree": 4, "disagree": 0, "too_close_to_tell": 1}, "on_each_pair's_order": {"agree": 9, "disagree": 0, "too_close_to_tell": 1}}, "PBE0-D3(BJ) against ωB97M-V": {"on_each_member's_sign": {"agree": 5, "disagree": 0}, "on_each_pair's_order": {"agree": 9, "disagree": 0, "too_close_to_tell": 1}, "mean_difference": 0.288, "mean_absolute_difference_as_percent_of_the_mean_size": 48.3, "mean_absolute_difference_in_changes_between_members_as_percent_of_their_mean_size": 22.3}, "r²SCAN-D4 against ωB97M-V": {"on_each_member's_sign": {"agree": 5, "disagree": 0}, "on_each_pair's_order": {"agree": 9, "disagree": 0, "too_close_to_tell": 1}, "mean_difference": 0.29, "mean_absolute_difference_as_percent_of_the_mean_size": 48.7, "mean_absolute_difference_in_changes_between_members_as_percent_of_their_mean_size": 14.1}, "B2GP-PLYP-D3(BJ) against ωB97M-V": {"on_each_member's_sign": {"agree": 5, "disagree": 0}, "on_each_pair's_order": {"agree": 10, "disagree": 0}, "mean_difference": 0.102, "mean_absolute_difference_as_percent_of_the_mean_size": 17.1, "mean_absolute_difference_in_changes_between_members_as_percent_of_their_mean_size": 10.2}, "CCSD(T) against ωB97M-V": {"on_each_member's_sign": {"agree": 4, "disagree": 0, "too_close_to_tell": 1}, "on_each_pair's_order": {"agree": 10, "disagree": 0}, "mean_difference": -0.064, "mean_absolute_difference_as_percent_of_the_mean_size": 12.1, "mean_absolute_difference_in_changes_between_members_as_percent_of_their_mean_size": 13.6}}}]}